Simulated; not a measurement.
{"pair": "Na–Zn", "atomic_numbers": [11, 30], "series": ["Short-range repulsion between Na and another atom", "Short-range repulsion between Zn and another atom"], "about": "The energy of two neutral atoms as they're pushed together, over that of the separate atoms in the same method. It sets how an ion scatters and slows in plasma etching, sputtering and implantation. Each value is that of the lowest electronic state found with the nuclei at rest. A real collision can be too fast to stay in that state, and can eject electrons, and in a solid the neighbours change the last few eV.", "method": "All-electron calculations in PySCF, spin-unrestricted, with scalar relativity (spin-free X2C), Gaussian nuclei, density fitting and no spin–orbit coupling. The basis is Dyall's uncontracted all-electron triple-zeta one, to which we added even-tempered diffuse functions, and d and f functions in its gaps. It has no counterpoise correction. Of the functionals, r²SCAN is the main one, and only ωB97M-V has a term for dispersion.", "search": "At each distance r²SCAN searched the spins and the numbers of filled σ, π, δ and φ orbitals, in the like double-zeta basis, with real orbitals and the symmetry C2v. It moved one electron at a time, tried the neighbouring distances' configurations and orbitals, and tried opposite spins on the two atoms. The other methods ranked up to twelve of its configurations within 2 eV of its lowest, in that basis. Its own lowest few and each of theirs were then run in the triple-zeta basis, where each method gives its lowest. They all start from r²SCAN's orbitals, so they can miss a state that it puts higher or lacks, as where Hartree–Fock would part the two spins further, or slide into another of the same symmetry. No solution's stability was tested, so one may be a saddle point, and too high. For each free atom, up to eight within 2 eV were run in every method. A d-block atom was also run from every high-spin filling of its s and d orbitals, and of their hybrids. Under about 100 eV, Hartree–Fock then made a like search of its own for the pair, and gives the lower of its two results. MP2 and CCSD(T) weren't run on that search's states.", "correlated_methods": "CCSD(T) is unrestricted MP2 in the triple-zeta basis, plus the difference between CCSD(T) and MP2 in the double-zeta one, without its highest empty orbitals. For the pair it's the lowest over the configurations that are lowest in r²SCAN, ωB97M-V or MP2. A run with an amplitude over 0.6 has broken down, and isn't counted, for the pair or for an atom. CCSD(T) also needs the same Hartree–Fock determinant in both bases. So under 100 eV it isn't given where a jump in the difference between their MP2 correlation energies suggests otherwise, as at about 0.2% of points. MP2 and CCSD(T) correlate the outer 29 of the 41 electrons, and are given only at distances where a gap still lies between those and the rest. In MP2 tests of four heavy pairs that freeze shallow shells, that raised the repulsion by up to 4% at 20 to 110 eV, and by up to 16% at a few eV.", "formulas": "ZBL, Kr–C and Molière aren't calculations of this pair. They're the general screened Coulomb formulas that simulators of sputtering and implantation use, with the last two on Firsov's screening length, as in SDTrimSP's manual (Mutzke et al., report IPP 2019-02).", "numerical_checks": "A sample of 89 pairs was searched again, about twice as widely. Atoms with open d shells are the hardest to search, and there is one such atom in 39 of those pairs, and two in 14. Of the sample's 1845 distances, the second search was over 0.05 eV lower at 5 (at worst by 0.08 eV, for Mg–La at 2.2 Å, or 4% of its energy of 2.11 eV), and the first at 4 (at worst by 0.12 eV, for Br–Zr at 2 Å, or 7.1% of its energy of -1.67 eV). At 24 test geometries of 12 pairs, a much finer grid, exact integrals on the same density, and dropping fewer nearly dependent functions each moved r²SCAN's repulsion by at most 0.004 eV, and at most 0.7%.", "lab_check": "This sort of pair hasn't been checked against measurements, which we have only for pairs of noble gases. Pairs of noble gases missed our check against 26 curves of 14 pairs, which were fitted to the scattering of fast beams between 1954 and 1974, and mostly come from one review (Leonas, Sov. Phys. Usp. 15, 266 (1973)). At the middles of those curves, from 0.4 to 78 eV, r²SCAN's closest approach is off by a mean 5.4% (the mark was 5%, the signed mean is +3.7% and the worst 13%), CCSD(T)'s by 5.4% and the ZBL formula's by 9.7%. In its changes between pairs, of a mean 0.61 Å, r²SCAN is off by 21% (the mark was a third), with the right sign in 219 of the 222 over 0.1 Å.", "free_atoms_in_r²SCAN": {"Na": {"spin": 1, "highest_filled_level_eV": -3.11}, "Zn": {"spin": 0, "highest_filled_level_eV": -6.22}}, "energies_eV": [{"distance_Å": 0.15, "r²SCAN": 11039.1, "LDA": 11027.7, "PBE0": 11037.2, "ωB97M-V": 11040.6, "Hartree–Fock": 11039.7, "MP2": 11042.6, "CCSD(T)": 11040.9, "ZBL": 11095.2, "Kr–C": 11213.5, "Molière": 10755.5}, {"distance_Å": 0.2, "r²SCAN": 6323.5, "LDA": 6313.3, "PBE0": 6321.5, "ωB97M-V": 6324.6, "Hartree–Fock": 6322.7, "MP2": 6325.4, "CCSD(T)": 6323.7, "ZBL": 6389.8, "Kr–C": 6515.4, "Molière": 6292.4}, {"distance_Å": 0.25, "r²SCAN": 4040.6, "LDA": 4031.3, "PBE0": 4039.2, "ωB97M-V": 4042.2, "Hartree–Fock": 4042.2, "MP2": 4044.1, "CCSD(T)": 4042.6, "ZBL": 3995.8, "Kr–C": 4128.0, "Molière": 4046.6}, {"distance_Å": 0.3, "r²SCAN": 2655.1, "LDA": 2647.7, "PBE0": 2653.9, "ωB97M-V": 2656.2, "Hartree–Fock": 2655.9, "MP2": 2657.7, "CCSD(T)": 2656.4, "ZBL": 2640.8, "Kr–C": 2766.1, "Molière": 2775.4}, {"distance_Å": 0.35, "r²SCAN": 1789.0, "LDA": 1783.0, "PBE0": 1788.1, "ωB97M-V": 1789.9, "Hartree–Fock": 1789.3, "MP2": 1790.9, "CCSD(T)": 1789.8, "ZBL": 1818.0, "Kr–C": 1927.9, "Molière": 1992.7}, {"distance_Å": 0.4, "r²SCAN": 1245.4, "LDA": 1240.2, "PBE0": 1245.0, "ωB97M-V": 1246.3, "Hartree–Fock": 1247.0, "MP2": 1247.3, "CCSD(T)": 1246.5, "ZBL": 1292.2, "Kr–C": 1384.1, "Molière": 1479.3}, {"distance_Å": 0.45, "r²SCAN": 892.8, "LDA": 888.0, "PBE0": 892.5, "ωB97M-V": 893.6, "Hartree–Fock": 895.3, "MP2": 894.6, "CCSD(T)": 894.1, "ZBL": 942.4, "Kr–C": 1017.2, "Molière": 1125.6}, {"distance_Å": 0.5, "r²SCAN": 656.0, "LDA": 651.8, "PBE0": 655.7, "ωB97M-V": 657.0, "Hartree–Fock": 657.8, "MP2": 657.9, "CCSD(T)": 657.4, "ZBL": 702.0, "Kr–C": 762.1, "Molière": 872.6}, {"distance_Å": 0.6, "r²SCAN": 377.2, "LDA": 374.1, "PBE0": 376.9, "ωB97M-V": 378.1, "Hartree–Fock": 378.0, "MP2": 378.8, "CCSD(T)": 378.2, "ZBL": 409.8, "Kr–C": 448.1, "Molière": 545.6}, {"distance_Å": 0.7, "r²SCAN": 231.7, "LDA": 229.2, "PBE0": 231.6, "ωB97M-V": 232.6, "Hartree–Fock": 232.9, "MP2": 233.3, "CCSD(T)": 232.8, "ZBL": 251.9, "Kr–C": 276.7, "Molière": 353.7}, {"distance_Å": 0.8, "r²SCAN": 143.0, "LDA": 141.0, "PBE0": 143.3, "ωB97M-V": 143.9, "Hartree–Fock": 144.9, "MP2": 144.1, "CCSD(T)": 144.2, "ZBL": 160.9, "Kr–C": 177.5, "Molière": 235.0}, {"distance_Å": 0.9, "r²SCAN": 87.18, "LDA": 85.37, "PBE0": 87.37, "ωB97M-V": 87.75, "Hartree–Fock": 88.85, "MP2": 87.8, "CCSD(T)": 87.7, "ZBL": 105.8, "Kr–C": 117.3, "Molière": 158.8}, {"distance_Å": 1.0, "r²SCAN": 53.71, "LDA": 52.41, "PBE0": 53.98, "ωB97M-V": 54.25, "Hartree–Fock": 54.95, "MP2": 54.21, "CCSD(T)": 54.1, "ZBL": 71.31, "Kr–C": 79.31, "Molière": 108.7}, {"distance_Å": 1.1, "r²SCAN": 34.04, "LDA": 33.09, "PBE0": 34.34, "ωB97M-V": 34.54, "Hartree–Fock": 35.02, "MP2": 34.5, "CCSD(T)": 34.38, "ZBL": 49.0, "Kr–C": 54.64, "Molière": 75.22}, {"distance_Å": 1.2, "r²SCAN": 22.35, "LDA": 21.63, "PBE0": 22.65, "ωB97M-V": 22.8, "Hartree–Fock": 23.21, "MP2": 22.79, "CCSD(T)": 22.66, "ZBL": 34.25, "Kr–C": 38.21, "Molière": 52.48}, {"distance_Å": 1.3, "r²SCAN": 15.23, "LDA": 14.66, "PBE0": 15.53, "ωB97M-V": 15.63, "Hartree–Fock": 16.04, "MP2": 15.65, "CCSD(T)": 15.53, "ZBL": 24.3, "Kr–C": 27.03, "Molière": 36.88}, {"distance_Å": 1.4, "r²SCAN": 10.73, "LDA": 10.28, "PBE0": 11.02, "ωB97M-V": 11.08, "Hartree–Fock": 11.53, "MP2": 11.11, "CCSD(T)": 11.04, "ZBL": 17.49, "Kr–C": 19.31, "Molière": 26.07}, {"distance_Å": 1.5, "r²SCAN": 7.775, "LDA": 7.328, "PBE0": 8.044, "ωB97M-V": 8.091, "Hartree–Fock": 8.572, "MP2": 8.084, "CCSD(T)": 8.035, "ZBL": 12.74, "Kr–C": 13.9, "Molière": 18.52}, {"distance_Å": 1.6, "r²SCAN": 5.739, "LDA": 5.286, "PBE0": 5.931, "ωB97M-V": 5.997, "Hartree–Fock": 6.519, "MP2": 5.98, "CCSD(T)": 5.945, "ZBL": 9.394, "Kr–C": 10.07, "Molière": 13.22}, {"distance_Å": 1.8, "r²SCAN": 3.122, "LDA": 2.747, "PBE0": 3.277, "ωB97M-V": 3.332, "Hartree–Fock": 3.886, "MP2": 3.343, "CCSD(T)": 3.327, "ZBL": 5.271, "Kr–C": 5.363, "Molière": 6.808}, {"distance_Å": 2.0, "r²SCAN": 1.65, "LDA": 1.342, "PBE0": 1.774, "ωB97M-V": 1.826, "Hartree–Fock": 2.353, "MP2": 1.86, "CCSD(T)": 1.848, "ZBL": 3.071, "Kr–C": 2.901, "Molière": 3.551}, {"distance_Å": 2.2, "r²SCAN": 0.795, "LDA": 0.552, "PBE0": 0.901, "ωB97M-V": 0.953, "Hartree–Fock": 1.416, "MP2": 1.009, "CCSD(T)": 0.989, "ZBL": 1.846, "Kr–C": 1.588, "Molière": 1.87}, {"distance_Å": 2.4, "r²SCAN": 0.305, "LDA": 0.119, "PBE0": 0.399, "ωB97M-V": 0.455, "Hartree–Fock": 0.843, "MP2": 0.528, "CCSD(T)": 0.496, "ZBL": 1.14, "Kr–C": 0.877, "Molière": 0.994}, {"distance_Å": 2.6, "r²SCAN": 0.036, "LDA": -0.103, "PBE0": 0.122, "ωB97M-V": 0.182, "Hartree–Fock": 0.499, "MP2": 0.264, "CCSD(T)": 0.222, "ZBL": 0.719, "Kr–C": 0.488, "Molière": 0.531}, {"distance_Å": 2.8, "r²SCAN": -0.101, "LDA": -0.204, "PBE0": -0.022, "ωB97M-V": 0.041, "Hartree–Fock": 0.298, "MP2": 0.124, "CCSD(T)": 0.077, "ZBL": 0.461, "Kr–C": 0.273, "Molière": 0.286}], "closest_approach": {"about": "The turning point of a head-on collision with that energy in the centre-of-mass frame, by interpolating each method's energies.", "values": [{"energy_eV": 1, "distance_Å": {"r²SCAN": 2.141, "LDA": 2.073, "PBE0": 2.171, "ωB97M-V": 2.186, "Hartree–Fock": 2.335, "MP2": 2.203, "CCSD(T)": 2.197, "ZBL": 2.456, "Kr–C": 2.356, "Molière": 2.398}, "formulas'_errors_in_%_of_r²SCAN's_distance": {"ZBL": 14.7, "Kr–C": 10.0, "Molière": 12.0}, "of_the_methods_but_Hartree–Fock": {"spread_in_%_of_r²SCAN's_distance": 6.1, "against_ZBL": "all stop the atoms closer together"}}, {"energy_eV": 3, "distance_Å": {"r²SCAN": 1.813, "LDA": 1.774, "PBE0": 1.829, "ωB97M-V": 1.835, "Hartree–Fock": 1.903, "MP2": 1.837, "CCSD(T)": 1.836, "ZBL": 2.009, "Kr–C": 1.989, "Molière": 2.052}, "formulas'_errors_in_%_of_r²SCAN's_distance": {"ZBL": 10.8, "Kr–C": 9.7, "Molière": 13.2}, "of_the_methods_but_Hartree–Fock": {"spread_in_%_of_r²SCAN's_distance": 3.5, "against_ZBL": "all stop the atoms closer together"}}, {"energy_eV": 10, "distance_Å": {"r²SCAN": 1.421, "LDA": 1.408, "PBE0": 1.43, "ωB97M-V": 1.432, "Hartree–Fock": 1.447, "MP2": 1.432, "CCSD(T)": 1.43, "ZBL": 1.579, "Kr–C": 1.602, "Molière": 1.684}, "formulas'_errors_in_%_of_r²SCAN's_distance": {"ZBL": 11.1, "Kr–C": 12.7, "Molière": 18.5}, "of_the_methods_but_Hartree–Fock": {"spread_in_%_of_r²SCAN's_distance": 1.7, "against_ZBL": "all stop the atoms closer together"}}, {"energy_eV": 30, "distance_Å": {"r²SCAN": 1.129, "LDA": 1.122, "PBE0": 1.132, "ωB97M-V": 1.133, "Hartree–Fock": 1.137, "MP2": 1.133, "CCSD(T)": 1.132, "ZBL": 1.238, "Kr–C": 1.27, "Molière": 1.359}, "formulas'_errors_in_%_of_r²SCAN's_distance": {"ZBL": 9.6, "Kr–C": 12.4, "Molière": 20.4}, "of_the_methods_but_Hartree–Fock": {"spread_in_%_of_r²SCAN's_distance": 0.9, "against_ZBL": "all stop the atoms closer together"}}, {"energy_eV": 100, "distance_Å": {"r²SCAN": 0.872, "LDA": 0.868, "PBE0": 0.873, "ωB97M-V": 0.873, "Hartree–Fock": 0.876, "MP2": 0.874, "CCSD(T)": 0.873, "ZBL": 0.914, "Kr–C": 0.94, "Molière": 1.022}, "formulas'_errors_in_%_of_r²SCAN's_distance": {"ZBL": 4.8, "Kr–C": 7.8, "Molière": 17.2}, "of_the_methods_but_Hartree–Fock": {"spread_in_%_of_r²SCAN's_distance": 0.6, "against_ZBL": "all stop the atoms closer together"}}, {"energy_eV": 300, "distance_Å": {"r²SCAN": 0.646, "LDA": 0.644, "PBE0": 0.646, "ωB97M-V": 0.647, "Hartree–Fock": 0.647, "MP2": 0.647, "CCSD(T)": 0.647, "ZBL": 0.663, "Kr–C": 0.683, "Molière": 0.74}, "formulas'_errors_in_%_of_r²SCAN's_distance": {"ZBL": 2.6, "Kr–C": 5.6, "Molière": 14.5}, "of_the_methods_but_Hartree–Fock": {"spread_in_%_of_r²SCAN's_distance": 0.5, "against_ZBL": "all stop the atoms closer together"}}, {"energy_eV": 1000, "distance_Å": {"r²SCAN": 0.4325, "LDA": 0.4318, "PBE0": 0.4325, "ωB97M-V": 0.4326, "Hartree–Fock": 0.4329, "MP2": 0.4328, "CCSD(T)": 0.4327, "ZBL": 0.4403, "Kr–C": 0.4529, "Molière": 0.4728}, "formulas'_errors_in_%_of_r²SCAN's_distance": {"ZBL": 1.8, "Kr–C": 4.7, "Molière": 9.3}, "of_the_methods_but_Hartree–Fock": {"spread_in_%_of_r²SCAN's_distance": 0.2, "against_ZBL": "all stop the atoms closer together"}}, {"energy_eV": 3000, "distance_Å": {"r²SCAN": 0.2851, "LDA": 0.2848, "PBE0": 0.2851, "ωB97M-V": 0.2852, "Hartree–Fock": 0.2852, "MP2": 0.2852, "CCSD(T)": 0.2852, "ZBL": 0.284, "Kr–C": 0.2894, "Molière": 0.2891}, "formulas'_errors_in_%_of_r²SCAN's_distance": {"ZBL": -0.4, "Kr–C": 1.5, "Molière": 1.4}, "of_the_methods_but_Hartree–Fock": {"spread_in_%_of_r²SCAN's_distance": 0.2, "against_ZBL": "all stop the atoms farther apart"}}]}, "momentum_transfer_cross_section": {"about": "The classical scattering integral of 1 − cos θ over the impact area, at that energy in the centre-of-mass frame, by our own quadrature. A calculated curve counts only where it's positive, so the pair's attraction is left out. The nuclear stopping is the energy that the moving atom loses to one at rest, integrated over the impact area, and so is that area times half its loss in a head-on collision. It's for the elements' mean masses, and leaves out electronic stopping.", "values": [{"energy_eV": 100, "area_Å²": {"r²SCAN": 2.79, "LDA": 2.76, "PBE0": 2.79, "ωB97M-V": 2.8, "Hartree–Fock": 2.81, "MP2": 2.79, "CCSD(T)": 2.79, "ZBL": 3.18, "Kr–C": 3.37, "Molière": 3.95}, "formulas'_errors_in_%_of_r²SCAN's_area": {"ZBL": 14.2, "Kr–C": 21.0, "Molière": 41.9}, "nuclear_stopping": {"Na on Zn": {"energy_in_the_laboratory_eV": 135, "eV_Å²": {"r²SCAN": 145.0, "ZBL": 166.0}}, "Zn on Na": {"energy_in_the_laboratory_eV": 384, "eV_Å²": {"r²SCAN": 412.0, "ZBL": 471.0}}}}, {"energy_eV": 300, "area_Å²": {"r²SCAN": 1.64, "LDA": 1.63, "PBE0": 1.64, "ωB97M-V": 1.64, "Hartree–Fock": 1.65, "MP2": 1.64, "CCSD(T)": 1.64, "ZBL": 1.74, "Kr–C": 1.85, "Molière": 2.19}, "formulas'_errors_in_%_of_r²SCAN's_area": {"ZBL": 6.2, "Kr–C": 12.6, "Molière": 33.5}, "nuclear_stopping": {"Na on Zn": {"energy_in_the_laboratory_eV": 405, "eV_Å²": {"r²SCAN": 256.0, "ZBL": 272.0}}, "Zn on Na": {"energy_in_the_laboratory_eV": 1153, "eV_Å²": {"r²SCAN": 728.0, "ZBL": 773.0}}}}, {"energy_eV": 1000, "area_Å²": {"r²SCAN": 0.774, "LDA": 0.77, "PBE0": 0.773, "ωB97M-V": 0.774, "Hartree–Fock": 0.774, "MP2": 0.775, "CCSD(T)": 0.775, "ZBL": 0.808, "Kr–C": 0.857, "Molière": 0.973}, "formulas'_errors_in_%_of_r²SCAN's_area": {"ZBL": 4.5, "Kr–C": 10.8, "Molière": 25.7}, "nuclear_stopping": {"Na on Zn": {"energy_in_the_laboratory_eV": 1352, "eV_Å²": {"r²SCAN": 402.0, "ZBL": 420.0}}, "Zn on Na": {"energy_in_the_laboratory_eV": 3844, "eV_Å²": {"r²SCAN": 1140.0, "ZBL": 1200.0}}}}, {"energy_eV": 3000, "area_Å²": {"r²SCAN": 0.354, "LDA": 0.353, "PBE0": 0.354, "ωB97M-V": 0.354, "Hartree–Fock": 0.354, "MP2": 0.354, "CCSD(T)": 0.354, "ZBL": 0.358, "Kr–C": 0.376, "Molière": 0.393}, "formulas'_errors_in_%_of_r²SCAN's_area": {"ZBL": 1.3, "Kr–C": 6.3, "Molière": 11.1}, "nuclear_stopping": {"Na on Zn": {"energy_in_the_laboratory_eV": 4055, "eV_Å²": {"r²SCAN": 552.0, "ZBL": 559.0}}, "Zn on Na": {"energy_in_the_laboratory_eV": 11532, "eV_Å²": {"r²SCAN": 1570.0, "ZBL": 1590.0}}}}]}, "electronic_states": {"about": "In r²SCAN. The screening is the energy as a share of the bare nuclei's repulsion. The spin is the excess of electrons with one spin over those with the other, or 2S. Where S² is well over S(S + 1), the determinant mixes several spin states, and its spin needn't be the true ground state's. Other methods' spins are given where their lowest configuration's differs. A dipole is positive if the second atom's end is. The next configuration's energy is over the lowest's, and is given only where one that was run lies within 1 eV. It has to differ in its numbers of σ, π, δ or φ electrons, or of doubly filled orbitals.", "values": [{"distance_Å": 0.15, "screening": 0.348, "electrons": "18 σ, 19 π, 4 δ", "spin": 1, "S²": 0.76, "highest_filled_level_eV": -2.45, "dipole_D": -5.4, "spin_in_other_methods": {"Hartree–Fock": 3}, "next_configuration_eV": 0.8, "starts_tried": 13}, {"distance_Å": 0.2, "screening": 0.266, "electrons": "18 σ, 19 π, 4 δ", "spin": 1, "S²": 0.76, "highest_filled_level_eV": -2.79, "dipole_D": -5.17, "spin_in_other_methods": {"Hartree–Fock": 3}, "starts_tried": 16}, {"distance_Å": 0.25, "screening": 0.213, "electrons": "19 σ, 18 π, 4 δ", "spin": 3, "S²": 3.76, "highest_filled_level_eV": -3.34, "dipole_D": -3.59, "starts_tried": 20}, {"distance_Å": 0.3, "screening": 0.168, "electrons": "20 σ, 17 π, 4 δ", "spin": 1, "S²": 0.75, "highest_filled_level_eV": -2.12, "dipole_D": -2.17, "starts_tried": 9}, {"distance_Å": 0.35, "screening": 0.132, "electrons": "20 σ, 17 π, 4 δ", "spin": 1, "S²": 0.75, "highest_filled_level_eV": -2.22, "dipole_D": -1.56, "starts_tried": 8}, {"distance_Å": 0.4, "screening": 0.105, "electrons": "20 σ, 17 π, 4 δ", "spin": 1, "S²": 0.75, "highest_filled_level_eV": -2.62, "dipole_D": -0.43, "starts_tried": 7}, {"distance_Å": 0.45, "screening": 0.0845, "electrons": "20 σ, 17 π, 4 δ", "spin": 1, "S²": 0.75, "highest_filled_level_eV": -3.57, "dipole_D": 1.01, "starts_tried": 10}, {"distance_Å": 0.5, "screening": 0.069, "electrons": "19 σ, 18 π, 4 δ", "spin": 3, "S²": 3.75, "highest_filled_level_eV": -4.19, "dipole_D": 0.64, "next_configuration_eV": 0.49, "starts_tried": 13}, {"distance_Å": 0.6, "screening": 0.0476, "electrons": "19 σ, 18 π, 4 δ", "spin": 3, "S²": 3.75, "highest_filled_level_eV": -4.57, "dipole_D": 1.43, "starts_tried": 12}, {"distance_Å": 0.7, "screening": 0.0341, "electrons": "19 σ, 18 π, 4 δ", "spin": 3, "S²": 3.76, "highest_filled_level_eV": -4.21, "dipole_D": 0.75, "next_configuration_eV": 0.65, "starts_tried": 13}, {"distance_Å": 0.8, "screening": 0.0241, "electrons": "19 σ, 18 π, 4 δ", "spin": 3, "S²": 3.75, "highest_filled_level_eV": -4.11, "dipole_D": -3.04, "spin_in_other_methods": {"LDA": 1}, "next_configuration_eV": 0.31, "starts_tried": 15}, {"distance_Å": 0.9, "screening": 0.0165, "electrons": "20 σ, 17 π, 4 δ", "spin": 1, "S²": 0.79, "highest_filled_level_eV": -3.64, "dipole_D": -3.25, "next_configuration_eV": 0.69, "starts_tried": 13}, {"distance_Å": 1.0, "screening": 0.0113, "electrons": "20 σ, 17 π, 4 δ", "spin": 1, "S²": 0.77, "highest_filled_level_eV": -3.33, "dipole_D": -3.56, "next_configuration_eV": 0.5, "starts_tried": 12}, {"distance_Å": 1.1, "screening": 0.00788, "electrons": "20 σ, 17 π, 4 δ", "spin": 1, "S²": 0.77, "highest_filled_level_eV": -3.12, "dipole_D": -3.67, "next_configuration_eV": 0.37, "starts_tried": 11}, {"distance_Å": 1.2, "screening": 0.00564, "electrons": "20 σ, 17 π, 4 δ", "spin": 1, "S²": 0.76, "highest_filled_level_eV": -2.96, "dipole_D": -3.74, "next_configuration_eV": 0.28, "starts_tried": 11}, {"distance_Å": 1.3, "screening": 0.00417, "electrons": "20 σ, 17 π, 4 δ", "spin": 1, "S²": 0.76, "highest_filled_level_eV": -2.83, "dipole_D": -3.8, "next_configuration_eV": 0.2, "starts_tried": 9}, {"distance_Å": 1.4, "screening": 0.00316, "electrons": "20 σ, 17 π, 4 δ", "spin": 1, "S²": 0.76, "highest_filled_level_eV": -2.72, "dipole_D": -3.85, "next_configuration_eV": 0.13, "starts_tried": 8}, {"distance_Å": 1.5, "screening": 0.00245, "electrons": "20 σ, 17 π, 4 δ", "spin": 1, "S²": 0.76, "highest_filled_level_eV": -2.62, "dipole_D": -3.9, "next_configuration_eV": 0.06, "starts_tried": 6}, {"distance_Å": 1.6, "screening": 0.00193, "electrons": "21 σ, 16 π, 4 δ", "spin": 1, "S²": 0.76, "highest_filled_level_eV": -2.87, "dipole_D": 0.71, "next_configuration_eV": 0.02, "starts_tried": 6}, {"distance_Å": 1.8, "screening": 0.00118, "electrons": "21 σ, 16 π, 4 δ", "spin": 1, "S²": 0.76, "highest_filled_level_eV": -2.85, "dipole_D": 0.39, "next_configuration_eV": 0.19, "starts_tried": 6}, {"distance_Å": 2.0, "screening": 0.000694, "electrons": "21 σ, 16 π, 4 δ", "spin": 1, "S²": 0.76, "highest_filled_level_eV": -2.86, "dipole_D": -0.01, "next_configuration_eV": 0.37, "starts_tried": 6}, {"distance_Å": 2.2, "screening": 0.000368, "electrons": "21 σ, 16 π, 4 δ", "spin": 1, "S²": 0.76, "highest_filled_level_eV": -2.88, "dipole_D": -0.4, "next_configuration_eV": 0.56, "starts_tried": 6}, {"distance_Å": 2.4, "screening": 0.000154, "electrons": "21 σ, 16 π, 4 δ", "spin": 1, "S²": 0.76, "highest_filled_level_eV": -2.92, "dipole_D": -0.71, "next_configuration_eV": 0.74, "starts_tried": 6}, {"distance_Å": 2.6, "screening": 1.95e-05, "electrons": "21 σ, 16 π, 4 δ", "spin": 1, "S²": 0.76, "highest_filled_level_eV": -2.97, "dipole_D": -0.93, "next_configuration_eV": 0.91, "starts_tried": 6}, {"distance_Å": 2.8, "screening": -5.95e-05, "electrons": "21 σ, 16 π, 4 δ", "spin": 1, "S²": 0.76, "highest_filled_level_eV": -3.01, "dipole_D": -1.07, "starts_tried": 6}]}, "convergence_with_the_basis": [{"distance_Å": 0.3, "r²SCAN_eV": {"double_zeta": 2696.0, "triple_zeta": 2655.1, "quadruple_zeta": 2652.7}, "triple_over_quadruple_in_%": 0.1}, {"distance_Å": 0.6, "r²SCAN_eV": {"double_zeta": 381.7, "triple_zeta": 377.2, "quadruple_zeta": 376.8}, "triple_over_quadruple_in_%": 0.1}, {"distance_Å": 1.1, "r²SCAN_eV": {"double_zeta": 34.23, "triple_zeta": 34.04, "quadruple_zeta": 34.02}, "triple_over_quadruple_in_%": 0.1}, {"distance_Å": 1.8, "r²SCAN_eV": {"double_zeta": 3.129, "triple_zeta": 3.122, "quadruple_zeta": 3.117}, "triple_over_quadruple_in_%": 0.2}], "against_VASP": {"about": "How close VASP's PAW files can come. These are other runs than those above: r²SCAN without spin and with Fermi smearing of 0.3 eV, for the pair and its atoms, so that both codes treat spin and occupations alike. The values are free energies. VASP had its PBE-made files, a cubic box of 11 Å and the stated cutoff. Its error is against PySCF with all electrons, and includes those of its frozen cores, its overlapping spheres, its cutoff and its box, and that of PySCF's basis. The box's reached 3.5% in tests with Cs, at 3 eV. VASP's error is given as a percentage only where the all-electron repulsion is over 3 eV. A null is a run that didn't converge or finish, as VASP's may not where its spheres overlap far.", "values": [{"distance_Å": 0.7, "all_electrons_eV": 232.0, "VASP_eV": {"Na and Zn at 400 eV": -17.85, "Na_pv and Zn at 400 eV": 205.2, "Na_sv_GW and Zn_sv_GW at 900 eV": 385.1}, "error_in_%": {"Na and Zn at 400 eV": -107.7, "Na_pv and Zn at 400 eV": -11.5, "Na_sv_GW and Zn_sv_GW at 900 eV": 66.0}}, {"distance_Å": 0.8, "all_electrons_eV": 143.2, "VASP_eV": {"Na and Zn at 400 eV": -15.08, "Na_pv and Zn at 400 eV": 115.4, "Na_sv_GW and Zn_sv_GW at 900 eV": 209.2}, "error_in_%": {"Na and Zn at 400 eV": -110.5, "Na_pv and Zn at 400 eV": -19.4, "Na_sv_GW and Zn_sv_GW at 900 eV": 46.1}}, {"distance_Å": 0.9, "all_electrons_eV": 86.99, "VASP_eV": {"Na and Zn at 400 eV": -8.982, "Na_pv and Zn at 400 eV": 66.52, "Na_sv_GW and Zn_sv_GW at 900 eV": 115.4}, "error_in_%": {"Na and Zn at 400 eV": -110.3, "Na_pv and Zn at 400 eV": -23.5, "Na_sv_GW and Zn_sv_GW at 900 eV": 32.7}}, {"distance_Å": 1.0, "all_electrons_eV": 53.49, "VASP_eV": {"Na and Zn at 400 eV": -2.387, "Na_pv and Zn at 400 eV": 40.01, "Na_sv_GW and Zn_sv_GW at 900 eV": 65.71}, "error_in_%": {"Na and Zn at 400 eV": -104.5, "Na_pv and Zn at 400 eV": -25.2, "Na_sv_GW and Zn_sv_GW at 900 eV": 22.8}}, {"distance_Å": 1.1, "all_electrons_eV": 33.8, "VASP_eV": {"Na and Zn at 400 eV": 2.955, "Na_pv and Zn at 400 eV": 25.69, "Na_sv_GW and Zn_sv_GW at 900 eV": 39.15}, "error_in_%": {"Na and Zn at 400 eV": -91.3, "Na_pv and Zn at 400 eV": -24.0, "Na_sv_GW and Zn_sv_GW at 900 eV": 15.8}}, {"distance_Å": 1.2, "all_electrons_eV": 22.08, "VASP_eV": {"Na and Zn at 400 eV": 6.195, "Na_pv and Zn at 400 eV": 17.74, "Na_sv_GW and Zn_sv_GW at 900 eV": 24.72}, "error_in_%": {"Na and Zn at 400 eV": -71.9, "Na_pv and Zn at 400 eV": -19.7, "Na_sv_GW and Zn_sv_GW at 900 eV": 11.9}}, {"distance_Å": 1.3, "all_electrons_eV": 14.94, "VASP_eV": {"Na and Zn at 400 eV": 7.398, "Na_pv and Zn at 400 eV": 12.97, "Na_sv_GW and Zn_sv_GW at 900 eV": 16.44}, "error_in_%": {"Na and Zn at 400 eV": -50.5, "Na_pv and Zn at 400 eV": -13.2, "Na_sv_GW and Zn_sv_GW at 900 eV": 10.1}}, {"distance_Å": 1.4, "all_electrons_eV": 10.42, "VASP_eV": {"Na and Zn at 400 eV": 7.143, "Na_pv and Zn at 400 eV": 9.765, "Na_sv_GW and Zn_sv_GW at 900 eV": 11.32}, "error_in_%": {"Na and Zn at 400 eV": -31.4, "Na_pv and Zn at 400 eV": -6.3, "Na_sv_GW and Zn_sv_GW at 900 eV": 8.7}}, {"distance_Å": 1.5, "all_electrons_eV": 7.436, "VASP_eV": {"Na and Zn at 400 eV": 6.128, "Na_pv and Zn at 400 eV": 7.367, "Na_sv_GW and Zn_sv_GW at 900 eV": 7.957}, "error_in_%": {"Na and Zn at 400 eV": -17.6, "Na_pv and Zn at 400 eV": -0.9, "Na_sv_GW and Zn_sv_GW at 900 eV": 7.0}}, {"distance_Å": 1.6, "all_electrons_eV": 5.389, "VASP_eV": {"Na and Zn at 400 eV": 4.884, "Na_pv and Zn at 400 eV": 5.48, "Na_sv_GW and Zn_sv_GW at 900 eV": 5.686}, "error_in_%": {"Na and Zn at 400 eV": -9.4, "Na_pv and Zn at 400 eV": 1.7, "Na_sv_GW and Zn_sv_GW at 900 eV": 5.5}}, {"distance_Å": 1.8, "all_electrons_eV": 2.868, "VASP_eV": {"Na and Zn at 400 eV": 2.78, "Na_pv and Zn at 400 eV": 2.929, "Na_sv_GW and Zn_sv_GW at 900 eV": 2.985}}, {"distance_Å": 2.0, "all_electrons_eV": 1.48, "VASP_eV": {"Na and Zn at 400 eV": 1.462, "Na_pv and Zn at 400 eV": 1.509, "Na_sv_GW and Zn_sv_GW at 900 eV": 1.536}}]}, "run_times": ["a free atom's levels in PySCF, in r²SCAN and then Hartree–Fock, to choose its frozen core, 2 runs (1 atoms): 3 s each on 16 vCPUs (AMD EPYC).", "all-electron runs of a free atom in PySCF: a search of its configurations in r²SCAN, and then LDA, PBE0, ωB97M-V, Hartree–Fock, MP2 and CCSD(T), 2 runs (1 atoms): 14 to 18 s each on 16 vCPUs (AMD EPYC).", "all-electron runs of the pair at each distance in PySCF: a search of its configurations in r²SCAN, and then LDA, PBE0, ωB97M-V, Hartree–Fock, MP2 and CCSD(T) (2 atoms): 2,139 s on 16 vCPUs (AMD EPYC).", "a search of the pair's configurations, in all-electron Hartree–Fock in PySCF (2 atoms): 140 s on 16 vCPUs (Intel Xeon).", "all-electron r²SCAN single points without spin in PySCF, of the pair and its atoms (2 atoms): 61 s on 16 vCPUs (AMD EPYC)."]}